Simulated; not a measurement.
{"formula": "V4O7", "space_group": "P-1", "property": "relaxed structure and ground state", "method": {"name": "rVV10", "program": "VASP 6.6.1", "in_general": "The crystal is relaxed with density functional theory in VASP, a plane-wave PAW code, using rVV10, a nonlocal van der Waals functional, with spin. DFT starts from a learned potential's guess (PET-MAD or PET-OMat) where that lies near the starting structure, and from the starting structure too where the guess goes far. A few collinear magnetic orders are tried wherever a moment survives, and the relaxation keeps the starting symmetry unless such an order lowers it. All this is at 0 K, for perfectly ordered crystals, without zero-point energy, spin–orbit coupling or a Hubbard U. VASP gives the energies, forces and stresses, and our own optimiser moves the atoms and the cell, with the stress corrected for the finite cutoff.", "caveats": ["This functional's exchange is a GGA's, which makes a magnetic insulator's gap far too narrow, or closes it. In our test rev-vdW-DF2 gave NiCl₂ 1.0 eV, where HSE06 gave 4.2.", "The ground state's runs didn't search the filling of the open d or f shell, so a state of lower energy, perhaps with a gap, may have been missed."]}, "notes": ["This functional's exchange is a GGA's, which makes a magnetic insulator's gap far too narrow, or closes it. In our test rev-vdW-DF2 gave NiCl₂ 1.0 eV, where HSE06 gave 4.2."], "values": {"volume_Å3_per_atom": 10.32, "density_g_per_cm3": 4.62, "formation_energy_eV_per_atom": -2.543, "band_gap_eV": 0.0, "magnetic_order": "ferromagnetic", "net_spin_moment_μB_per_formula_unit": 6.0, "largest_atomic_spin_moment_μB": 1.25}, "structure": {"cell": {"a": 5.569, "b": 6.835, "c": 7.062, "alpha": 64.46, "beta": 70.73, "gamma": 75.31}, "sites": [["V", "2i", 0.1835, 0.1032, 0.2576], ["V", "2i", 0.1879, 0.0945, 0.7601], ["V", "2i", 0.2804, 0.6293, 0.5856], ["V", "2i", 0.2889, 0.628, 0.083], ["O", "2i", 0.0274, 0.1722, 0.0188], ["O", "2i", 0.0842, 0.3898, 0.2572], ["O", "2i", 0.1703, 0.7748, 0.2982], ["O", "2i", 0.2064, 0.947, 0.5648], ["O", "2i", 0.3543, 0.3341, 0.5907], ["O", "2i", 0.3999, 0.5322, 0.84], ["O", "2i", 0.4711, 0.8973, 0.8626]], "relaxed_in": "rVV10", "starting_structure": "a measured one from the Crystallography Open Database", "before_relaxation": {"space_group": "P-1", "cell": {"a": 5.514, "b": 6.797, "c": 7.004, "alpha": 63.97, "beta": 70.7, "gamma": 75.46}, "sites": [["V", "2i", 0.1816, 0.0997, 0.2593], ["V", "2i", 0.1856, 0.104, 0.7573], ["V", "2i", 0.2655, 0.6385, 0.5852], ["V", "2i", 0.296, 0.6242, 0.0789], ["O", "2i", 0.0247, 0.1714, 0.0194], ["O", "2i", 0.092, 0.4056, 0.254], ["O", "2i", 0.1695, 0.7746, 0.2974], ["O", "2i", 0.2045, 0.95, 0.5675], ["O", "2i", 0.3571, 0.328, 0.5918], ["O", "2i", 0.3945, 0.5276, 0.8405], ["O", "2i", 0.4582, 0.8896, 0.8714]]}}, "measured": ["Measured at an unlisted temperature: a = 5.514 Å, b = 6.797 Å, c = 7.004 Å, α = 63.97°, β = 70.70° and γ = 75.46° (Marezio et al., Journal of Solid State Chemistry 6, 419, 1973; COD 1528718). The relaxed volume is 2.8% larger. In the measured cell, the relaxed fractional coordinates put every atom within 0.12 Å of its measured place."], "notes_on_the_results": {"notes": ["Relaxed V₄O₇: space group P-1, 22 atoms in the primitive cell, 10.32 Å³ per atom, 4.62 g/cm³", "Neighbours: V1, V2, V3 and V4 have 6 O at 1.82 to 2.15 Å [VO₆ octahedron, uneven bonds, angles 77 to 106°]. O1 and O4 have 4 V at 1.97 to 2.15 Å. O2, O5, O6 and O7 have 3 V at 1.82 to 2.07 Å. O3 has 4 V at 2.02 to 2.15 Å. The shortest V–V distance is 2.80 Å.", "Formation energy: −2.543 eV per atom, from bcc V (space group Im-3m) and O₂ molecules.", "Magnetism: ferromagnetic, with a net moment of 6.00 μB per formula unit (μ₀M = 0.616 T). The moments within atomic spheres, whose radii are about 0.4 of each atom's shortest bond and so grow with it, are V1 1.07, V2 1.09, V3 1.25, V4 1.19, O2 −0.05, O5 −0.06, O6 −0.06, O7 −0.05 μB.", "This is the lowest state found from 27 collinear starts. On the structure relaxed from parallel spins, rougher runs with fewer k-points give the states these energies in meV per V, by the share of pairs that are opposed: parallel, 0; none of V4–V4 at 2.80 Å, none of V1–V2 at 2.80 Å, all of V3–V3 at 2.88 Å, none of V1–V3 at 2.95 Å, none of V1–V2 at 3.40 Å, none of V2–V3 at 3.43 Å and all at 3.52 Å, +24; none of V4–V4 at 2.80 Å, all of V1–V2 at 2.80 Å, none of V3–V3 at 2.88 Å, none of V1–V3 at 2.95 Å, all of V1–V2 at 3.40 Å, none of V2–V3 at 3.43 Å and none at 3.52 Å, +31; all of V4–V4 at 2.80 Å, none of V1–V2 at 2.80 Å, none of V3–V3 at 2.88 Å, none of V1–V3 at 2.95 Å, none of V1–V2 at 3.40 Å, none of V2–V3 at 3.43 Å and none at 3.52 Å, +40. With each relaxed and with the full k-points, the best other state of short period lies 24 meV per V higher. An order that turns over less often, as with two layers up and two down, or unevenly, as with one spin in four, lies closer to parallel spins, at +15.1 meV per V with the full k-points, but isn't counted as the best other state. At least one more order whose period is longer than the shortest in its direction lies closer too, and isn't counted either. The list leaves out further states, from +31 up.", "Band gap (rVV10): none, so it is a metal. The density of states at the Fermi level, averaged over about 0.1 eV, is 0.51 per eV per atom. Its spin polarisation is 100%, in favour of the majority spin. It is a half-metal: the minority spin has a gap of 2.86 eV, with the Fermi level 2.63 eV above the gap's lower edge."]}, "run_times": {"this_calculation": ["The learned potential PET-OMat, first guess at the structure, which DFT may not use (22 atoms): 8 s on 4 vCPUs (Intel Xeon).", "VASP, rVV10 single point, 35 runs: from 2.9 min (22 atoms, 64 k-points, light settings) to 87 min (44 atoms, 128 k-points, spin-polarised) on 32 vCPUs, summing to 10 h.", "The learned potential PET-OMat, finite-difference Hessian to precondition DFT's relaxation, 7 runs: from 13 s (22 atoms) to 19 s (44 atoms) on 4 vCPUs, summing to 2.0 min.", "VASP, rVV10 relaxation, 7 runs (spin-polarised): from 68 min (22 atoms, 100 k-points, 10 steps) to 6.0 h (44 atoms, 48 k-points, 10 steps) on 32 vCPUs, summing to 20 h.", "VASP, rVV10 single point with band energies (22 atoms, 256 k-points, bands at 347 k-points, spin-polarised): 59 min on 32 vCPUs (Intel Xeon).", "Together these used 1002 vCPU-hours."]}}